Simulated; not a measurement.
{"formula": "EuO", "space_group": "Fm-3m", "property": "sound speeds, the Debye temperature, and rough estimates of the thermal conductivity", "method": {"name": "Christoffel's equation for sound, starting from the crystal as relaxed in AM05", "program": "VASP 6.6.1", "run_in": "AM05", "by_quantity": ["Debye temperature, longitudinal speed of sound, transverse speed of sound: AM05, from the elastic constants"], "in_general": "The elastic constants, from strained cells in the ground state's own method, give the speeds and the Debye temperature. Cahill's model gives the conductivity of a glass, and Slack's formula a rough one for the crystal, with no scattering calculated and the anharmonicity guessed from Poisson's ratio. In our test on 51 measured crystals, with r²SCAN's elastic constants, Slack's was typically off by a factor of 2.6, either way. The ground state's own program gives the stresses. Our own scripts fit the elastic constants to them, and apply the published formulas.", "caveats": ["The ground state's runs didn't search the filling of the open d or f shell, so a state of lower energy, perhaps with a gap, may have been missed."]}, "values": {"longitudinal_sound_speed_of_a_polycrystal_in_km/s": 4.71, "shear_sound_speed_of_a_polycrystal_in_km/s": 2.78, "Debye_mean_of_the_sound_speeds_in_km/s": 3.07, "highest_sound_speed_in_any_direction_in_km/s": 5.03, "lowest_sound_speed_in_any_direction_in_km/s": 2.55, "acoustic_impedance_of_a_polycrystal_in_MRayl": 42.7, "Debye_temperature_from_the_elastic_constants_in_K": 367, "least_lattice_thermal_conductivity_at_300_K_by_Cahill's_model_in_W/(m_K)": 0.84, "lattice_thermal_conductivity_at_300_K_by_Slack's_formula_in_W/(m_K)": null}, "structure": {"cell": {"a": 4.974}, "sites": [["Eu", "4a", 0, 0, 0], ["O", "4b", 0.5, 0.5, 0.5]], "relaxed_in": "AM05", "starting_structure": "a measured one from the Crystallography Open Database"}, "notes_on_the_results": {"notes": ["Sound, from the elastic constants by VASP's AM05: in a polycrystal 4.71 km/s lengthwise and 2.78 in shear, from a bulk modulus of 108 GPa, a shear modulus of 70.0 GPa and a density of 9.06 g/cm³. Its acoustic impedance is 42.7 MRayl.", "The three waves' speeds in km/s are 5.03, 2.55 and 2.55 along a. Over all directions they range from 2.55 to 5.03.", "Debye temperature: 367 K, from a mean speed of 3.07 km/s, which is over the single crystal's directions and weights the slowest waves most.", "Cahill's model gives 0.84 W/(m K) at 300 K for the conductivity that its lattice would have as a glass, which is roughly the least that it could have.", "In AM05 it is a metal, whose electrons carry and scatter heat, so Slack's estimate is left out."]}, "run_times": {"this_calculation": ["The learned potential PET-OMat, finite-difference Hessian to precondition DFT's relaxation, 3 runs (2 atoms): 1 s each on 4 vCPUs (AMD EPYC), summing to 3 s.", "VASP, AM05 relaxation in a fixed cell for the elastic constants, 3 runs (2 atoms, 23×23×23 k-mesh, spin-polarised, 1 step): 53 s to 8.4 min each on 16 vCPUs, summing to 15 min.", "Together these used 4.0 vCPU-hours."]}}